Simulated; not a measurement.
{"material": "amorphous B₅₅Al₂₆Y₁₉ oxide", "family": "silicate glasses and oxynitrides", "design": {"base": "B", "second": "Al", "second_percent": 26, "third": "Y", "third_percent": 19, "fourth": null, "fourth_percent": 0, "nitrogen": 0}, "nominal_atomic_percent": {"Al": 10.4, "B": 22.0, "O": 60.0, "Y": 7.6}, "method": "The learned potential PET-MAD-S 1.6 cooled 6 melts of about 100 atoms (starting temperature 3300 to 4000 K) at 90 to 110 K/ps, with its pressure corrected to DFT's, to 45% of their starting temperature, and then to 300 K in a few ps. r²SCAN+rVV10 then relaxed each glass's atoms and volume at 0 K. Springs kept the hot anions from pairing. So fast a quench leaves more disorder than a real glass has, and the composition may really crystallise or unmix. VASP then calculated the cells in r²SCAN+rVV10 at one k-point, without spin. A cell counts as relaxed if no force is over 0.15 eV/Å. A learned potential proposes how the ions follow a strain or a field, and directions in which it slides are pinned. That can leave one cell's modulus a fifth too high. The moduli are Voigt's averages, an upper bound. Neighbours are counted within 1.32 times the cation's usual distance to its three nearest anions, and their means are over the cations. The mean bond length averages each kind of bond's median. The formation energy is from the elements' crystals and molecules, whose runs had their own cutoff and k-meshes, with no correction. The electrons' responses are plain r²SCAN's. The spectrum is of independent electrons on a finer mesh, with the empty bands raised by HSE06's shift. Tauc's line is fitted where α is 30,000 to 200,000 per cm, and no gap is given where it ends well below the cells' lowest transitions. The index is at 633 nm, from ε∞ in a finite field, with that spectrum's dispersion.", "check_against_measurements": {"summary": "Against measurements on dense films and bulk glasses of oxides and oxynitrides, this method's mean error, and its root-mean-square error in a change, were: density 1% low and 5% (45 cases); Young's modulus 18% low and 21% (29 cases); index 1% high and 3% (34 cases); dielectric constant κ 3% low and 37% (76 cases); Tauc gap 13% low and 23% (31 cases, and 1 with no value). Over amorphous materials of all sorts, they were 1% high and 2% for 50 bond lengths, and 1% high and 13% for 53 coordination numbers. No formation energy or thermal conductivity was compared.", "properties": {"density": {"bar": "met", "least_change_taken_as_resolved": "12%"}, "Young's modulus": {"bar": "missed, with an error in a change of 21% (23% among films), against a bar of 11% and 64% for predicting no change", "least_change_taken_as_resolved": "26%"}, "refractive index": {"bar": "missed, with an error in a change of 4.1% among films, against a bar of 3.5% and 19% for predicting no change", "least_change_taken_as_resolved": "7%"}, "dielectric constant κ": {"bar": "missed, with an error in a change of 37% (45% among films), against a bar of 15% and 90% for predicting no change", "least_change_taken_as_resolved": "57%"}, "Tauc gap": {"bar": "missed, with an error in a change of 23%, against a bar of 9% and 39% for predicting no change", "least_change_taken_as_resolved": "26%"}, "mean bond length": {"bar": "missed, with an error in a change of 2.7% among films, against a bar of 2% and 22% for predicting no change", "least_change_taken_as_resolved": "4%"}, "mean coordination number": {"bar": "missed, with an error in a change of 13% (15% among films), against a bar of 10% and 69% for predicting no change", "least_change_taken_as_resolved": "17%"}}}, "density_g_per_cm3": {"mean": 3.171, "standard_error": 0.051, "cells": 6}, "youngs_modulus_gpa": {"mean": 90.862, "standard_error": 6.488, "cells": 6}, "refractive_index": {"mean": 1.665, "standard_error": 0.012, "cells": 4}, "static_dielectric_constant": {"mean": 8.3, "standard_error": 0.377, "cells": 4}, "tauc_gap_ev": {"mean": 6.859, "standard_error": 0.067, "cells": 4}, "mean_coordination": {"mean": 4.3, "standard_error": 0.039, "cells": 6}, "mean_bond_length_angstrom": {"mean": 1.817, "standard_error": 0.004, "cells": 6}, "formation_energy_ev_per_atom": {"mean": -3.007, "standard_error": 0.006, "cells": 6}, "reuss_lower_bound_on_youngs_modulus_gpa": 81.221, "neighbours": {"Al": {"O": {"number": 4.645, "median_distance_angstrom": 1.805}}, "B": {"O": {"number": 3.091, "median_distance_angstrom": 1.376}}, "O": {"Al": {"number": 0.8, "median_distance_angstrom": 1.805}, "B": {"number": 1.133, "median_distance_angstrom": 1.376}, "Y": {"number": 0.933, "median_distance_angstrom": 2.363}}, "Y": {"O": {"number": 7.304, "median_distance_angstrom": 2.363}}}, "spectrum": {"note": "Near and below the gap it includes the defect states that so fast a quench leaves.", "photon_energy_ev": [5.9, 6.4, 6.9, 7.4, 7.9, 8.4, 8.9, 9.4, 9.9], "epsilon_2": [0.0, 0.007, 0.04, 0.197, 0.612, 1.205, 1.828, 2.304, 2.691]}, "notes_on_the_results": {"remarks": ["HSE06's highest filled and lowest empty levels at Γ, which may be a defect's, lie 6.17, 6.52, 6.55, 5.98 eV apart in the cells. It puts the six levels on each side of the gap 1.22 eV further apart, on average, than r²SCAN does.", "Tauc's line is fitted to the cells' mean r²SCAN spectrum of independent electrons, raised by that much, where α is 30,000 to 200,000 cm⁻¹. α first reaches 10,000 cm⁻¹ at 7.00 eV and 100,000 cm⁻¹ at 7.85 eV.", "The cells' own indices are 1.639, 1.653, 1.694, 1.674, and those cells' mean density is 3.151 g/cm³."]}, "run_times": ["melt and quench on the learned potential PET-MAD-S 1.6 (with VASP's single points, to correct its pressure), 6 runs (100 atoms): 7,512 to 9,359 s each on 4 vCPUs (AMD EPYC).", "r²SCAN+rVV10 relaxation in VASP, 6 runs (100 atoms): 289 to 448 s each on 16 vCPUs (AMD EPYC, Intel Xeon).", "r²SCAN response to a field in VASP, 4 runs (100 atoms): 852 to 1,066 s each on 16 vCPUs (AMD EPYC, Intel Xeon).", "r²SCAN+rVV10 force constants in VASP, 4 runs (100 atoms): 398 to 530 s each on 16 vCPUs (AMD EPYC, Intel Xeon).", "r²SCAN+rVV10 elastic constants in VASP, 6 runs (100 atoms): 588 to 1,142 s each on 16 vCPUs (AMD EPYC, Intel Xeon).", "HSE06 levels in VASP, 4 runs (100 atoms): 97 to 204 s each on 16 vCPUs (AMD EPYC, Intel Xeon).", "r²SCAN optical spectrum in VASP, 4 runs (100 atoms): 503 to 747 s each on 16 vCPUs (AMD EPYC, Intel Xeon)."]}